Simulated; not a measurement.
{"property": "adsorption energy beyond DFT", "adsorbate": "HfCl4", "adsorbate_name": "hafnium tetrachloride", "adsorbate_formula": "Cl4Hf", "surface": "bare Al(111)", "series": ["Adsorption of compounds of Hf on bare Al(111), changing the ligands", "Adsorption of the compounds MCl4 on bare Al(111), changing the central atom M", "Adsorption of HfCl4 on the close-packed faces of bare metals, changing the metal"], "definition": "The energy of the slab with one adsorbate, less those of the relaxed clean slab and the free adsorbate, so that a negative one means binding. It has no zero-point, thermal or spin–orbit term.", "slab": "The slab was cut from the bulk crystal, with 4 atomic layers. The lowest 2 are held at the bulk's places. Its cell has 64 Al, and one adsorbate on one side, which is 0.91 per nm².", "structures": "A value beyond DFT is from single points on r²SCAN+rVV10's lattice and structures, and not at its own minimum. The structure with the adsorbate is the lowest found in which it stays whole, from poses that learned potentials proposed. Its Hf is bonded to 3 Al of the surface; 2 of its Cl are each bonded to 1 Al of the surface.", "methods": {"RPA": "Exact exchange and the RPA's correlation on PBEsol's orbitals, with PAW, cutoffs of 570 eV for the orbitals and 200 eV for the response, and the DFT code's own corrections for that cutoff and for the mesh. It takes the whole slab, without spin, in a cell 24 Å high, with a shifted 2×2 mesh, and the free adsorbate in a box. The slab has Fermi–Dirac smearing of 0.1 eV.", "the functionals": "Plane-wave PAW DFT, with a dipole correction and Gaussian smearing of 0.2 eV, extrapolated to none. r²SCAN+rVV10 relaxed the slabs at a cutoff of 570 eV with a shifted 2×2 mesh, and their energies are single points with a Γ-centred 3×3 mesh. rev-vdW-DF2 and vdW-DF2 each relaxed the lowest structure and its references again, with no search of its own (so a looser form may be lower in it) and with the slab scaled to its own lattice, at 510 eV (570 for vdW-DF2). The free adsorbate is in a box, at Γ with 0.01 eV of smearing. The DFT code's cutoffs are the middle of a smooth edge, and its single points have its search for lower electronic states. The slab's runs have no spin."}, "known_errors": {"beyond DFT": "This sort of face and adsorbate is unchecked against measurements. Against 16 measured energies of NH₃ and small organic molecules on Cu, Ag, Au and Pt, RPA erred by 0.12 eV (18%) on average, and missed our marks for changes between like cases; r²SCAN+rVV10 erred by 0.22 eV (31%) in the same cases. In tests of convergence alone, a finer mesh or a higher response cutoff moved the RPA by 0.01 eV (1%) on average.", "the functionals": "Against 16 measured energies of NH₃ and small organic molecules on Cu, Ag, Au and Pt, r²SCAN+rVV10 failed our check. It missed them by 0.22 eV on average (31% of their mean), always binding too strongly, and changes between like cases by 0.22 eV (42%). The other methods' errors in the energies were 11% in rev-vdW-DF2, 34% in vdW-DF2 and 55% in RPBE (4 cases). None of those adsorbates had Cl or Hf. Against the RPA on its own structures, on Cu, Ru, Mo and TiN, r²SCAN+rVV10 bound molecules more strongly by 0.42 eV on average (44%, in 38 cases), and atoms and radicals by 0.45 eV (12%, in 17). rev-vdW-DF2 did so by 21% and 13%. In 70 random cases, two searches that were at least as thorough as this one differed by over 0.05 eV in five (by up to 1.2 eV, or about 50%), and in a sixth only one of them found a minimum with the molecule whole. So a lower structure is missed in a few per cent or more. In 25 cases, 1.3 to 2 times the area moved the energy by 0.02 eV on average (1%), and 0.19 at most. On ten metallic faces two more held layers moved CO's and O's energies by 0.06 eV on average (2%), and by 0.13 at most."}, "adsorption_energy_eV": {"RPA": -0.7, "r²SCAN+rVV10": -0.88, "rev-vdW-DF2": -0.93, "vdW-DF2": -0.42}, "agreement": "All the methods agree on the sign.", "structure": {"about": "In Å, from the slab's nearest atom, with z along the outward normal.", "cell_ang": [[11.281, 0.0, 0.0], [-5.641, 9.77, 0.0], [0.0, 0.0, 28.0]], "adsorbate": ["Hf -2.13 -1.22 2.18", "Cl -4.35 -2.45 2.34", "Cl -3.15 0.60 3.27", "Cl -1.13 -3.04 3.28", "Cl 0.08 0.02 2.36"], "nearest_atoms_of_the_slab": ["Al 0.00 0.00 0.00", "Al -4.18 -2.38 -0.03", "Al -1.37 -2.44 -0.34", "Al -2.82 0.07 -0.35", "Al -7.01 -2.40 -0.35", "Al -5.61 -4.84 -0.36", "Al 2.83 0.02 -0.34", "Al 1.42 2.46 -0.33", "Al 1.46 -2.43 -0.33", "Al -5.64 0.06 -0.34"]}, "run_times": ["the RPA on PBEsol's orbitals, in the DFT code, 2 runs (64 to 69 atoms): 133 to 177 s each on one H200.", "the RPA on PBEsol's orbitals, for the free adsorbate, in the DFT code (5 atoms): 23 s on one H100."]}